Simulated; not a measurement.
{"formula": "WMoSe4", "space_group": "P-6m2", "property": "point defect", "of": {"defect": "Nb on Mo's site"}, "method": {"name": "HSE06 supercell at one k-point, with the atoms held where r²SCAN+rVV10 left them after a search in PBEsol, and corrected for its size", "program": "VASP 6.6.1, with our DFT code for the band gap and the permittivities, and pydefect 0.10.1 for the correction", "known_error": "Only two deep acceptors' levels were checked, which were 0.06 and 0.13 eV deeper than measured."}, "notes": ["Charges from +1 to −1 were calculated, in a supercell of 54 atoms whose images lie 9.9 Å apart. There, at one mean-value k-point, away from Γ, VASP relaxed eight defect structures with PBEsol, and then, with r²SCAN+rVV10, the best at each charge that the defect held. A relaxation stops, often at its first step in the second functional, once it is predicted to gain under 4 meV more in the first or 8 meV in the second, and that gain is counted. One that runs out of steps may have up to 50 meV left. The size correction (after Kumagai and Oba) uses a static permittivity of 6.6 to 15.5 by axis.", "Where Nb has a partly filled d or f shell, its levels are less sure, since its structures and spins are r²SCAN's, and a hybrid too can misplace such a shell.", "Only the nearest neighbours are listed, so longer bonds may be left out.", "A shallow level's depth isn't the hybrid's own, since the model takes its mass and permittivity from the study in r²SCAN."], "caution": "Some of these results are doubtful; see the notes after them.", "structure": {"cell": {"a": 3.305, "c": 13.125}, "sites": [["W", "1a", 0, 0, 0], ["Mo", "1d", "1/3", "2/3", 0.5], ["Se", "2h", "1/3", "2/3", 0.1267], ["Se", "2i", "2/3", "1/3", 0.3737]], "relaxed_in": "r²SCAN+rVV10", "starting_structure": "a calculated one from the Open Quantum Materials Database"}, "values": {"host_band_gap_eV": 1.42, "stable_charges": [0, -1], "transition_levels": [{"charges": "0/-1", "above_valence_band_eV": 0.09, "below_conduction_band_eV": 1.33, "kind": "shallow acceptor"}]}, "ground_state": {"method": "r²SCAN+rVV10", "program": "our DFT code", "energy_above_hull_meV_per_atom": 3, "magnetic_order": "none"}, "notes_on_the_results": {"notes": ["VASP then ran HSE06 on two of the defect's structures and on the perfect cell, with the atoms held. Those are the states that were stable in r²SCAN or might become so, and the hybrid hasn't tested any other charge. The valence-band top is the perfect cell's highest level, moved by r²SCAN's step from its k-point to the true top, and the gap of 1.4 eV is HSE06's by our DFT code. These values leave out spin–orbit coupling, which narrows the ground state's gap by 0.07 eV.", "As the Fermi level rises through the gap, the defect's charge goes from 0 to −1. (0/−1) is shallow: no deeper state of its hole was found, and a hydrogen-like model with a calculated band mass of 0.91 free-electron masses binds it by roughly 0.09 eV. No positive state was found to be stable in the gap.", "Counting from the valence-band top, the study from r²SCAN+rVV10's energies, in the same gap, has (0/−1) shallow, about 0.09 eV from the valence-band top by a hydrogen-like model.", "At a charge of −1, it has 6 Se at 2.57 Å, where Mo had 6 Se at 2.53 Å.", "In HSE06 some of the charge is in a band at a charge of 0, so that state is left out.", "These further numbers aren't settled. A state at a charge of 0 isn't counted, since some of the charge is in a band. If it is counted, then by HSE06's own states, at 0 and −1, (0/−1) lies 0.16 eV above the valence-band top. The energy of so spread a hole depends on the cell. At its one k-point, the perfect crystal's highest filled level lies 0.23 eV below the valence-band top, and the hole gains up to 0.12 eV by exchange with itself.", "The remaining notes are on the crystal's structure and ground state.", "The crystal's relaxation began in space group Amm2 with 6 atoms in the primitive cell, and ended within 0.03 Å of the higher symmetry of space group P-6m2.", "At its size, the gap in r²SCAN+rVV10 is typically 20 to 40% too narrow, by our tests, and can be under half the real one."]}, "run_times": {"this_property": ["Our DFT code, r²SCAN single point, 2 runs (6 atoms): 6 s (96 k-points) and 13 s (363 k-points) on 4 vCPUs (AMD EPYC).", "Our DFT code, r²SCAN single point with band energies, 4 runs (6 atoms): from 12 s (96 k-points, bands at 131 k-points) to 16 s (96 k-points, bands at 56 k-points) on 4 vCPUs (AMD EPYC), summing to 55 s.", "Our DFT code, HSE06 single point with band energies (6 atoms, 128 k-points, bands at 4 k-points): 72 s on 16 vCPUs (AMD EPYC).", "Our DFT code, r²SCAN DFPT Γ-point phonons, permittivity and Born charges with their ground state (6 atoms, 200 k-points, further k-points of its own for the field's response): 44 s on 16 vCPUs (AMD EPYC).", "pydefect, finite-size charge corrections, 8 runs: 2 s each on 4 vCPUs, summing to 16 s.", "Its runs, timed or not, include those on the perfect crystal, and the semilocal search for the defect's structures."]}}